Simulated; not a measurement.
{"formula": "Ag3AlSn", "space_group": "P2_1/m", "property": "Bader charges", "method": {"name": "r²SCAN, with Bader's analysis of the density", "program": "our DFT code", "known_error": "In our tests on over 100 crystals, our DFT code's and VASP's mean charges of an element differed by 0.01 e in the median, and by about 0.3 e at most, in perchlorates, where our DFT code's match a calculation with all the electrons."}, "notes": ["Sites are numbered by element in the order of the structure's list, and are given only where an element's atoms differ by 0.05 e or more.", "A Bader charge is not an oxidation state: in a salt it's usually smaller, and in an alloy it also counts how the atoms share the space.", "Our own script averages the atoms' charges, and gives any maximum of the density on a bond between two like atoms of a non-metal or metalloid to those atoms.", "Electrons between the atoms, as in an electride, count as an atom's unless the density has a maximum there.", "The values leave out spin–orbit coupling.", "The remaining notes are on the crystal's structure and ground state.", "r²SCAN puts grey tin, the reference for Sn, about 0.1 eV per atom too far below white tin, the metal (against the real difference in Mehl et al., arXiv:2010.07168). So a metal's formation energy can be about 0.1 eV too high for each Sn atom, as our fit to measured intermetallics also finds, with a wide scatter. That changes its energy above the hull only where elemental Sn is a competing phase."], "values": {"mean_charges_e": {"Ag": -0.31, "Al": 0.86, "Sn": 0.07}, "charges_of_unlike_sites_e": {"Ag1": -0.19, "Ag2": -0.24, "Ag3": -0.5}, "mean_basin_volumes_Å3": {"Ag": 19.3, "Al": 13.1, "Sn": 22.0}}, "structure": {"cell": {"a": 6.542, "b": 4.081, "c": 7.008, "beta": 96.02}, "sites": [["Ag", "2e", 0.0617, 0.25, 0.1516], ["Ag", "2e", 0.6468, 0.25, 0.9327], ["Ag", "2e", 0.8212, 0.25, 0.5569], ["Al", "2e", 0.445, 0.25, 0.3529], ["Sn", "2e", 0.2361, 0.25, 0.754]], "relaxed_in": "r²SCAN", "starting_structure": "a calculated one from the Alexandria database"}, "ground_state": {"method": "r²SCAN", "program": "our DFT code", "energy_above_hull_meV_per_atom": 117, "magnetic_order": "none"}, "run_times": {"this_property": ["Our DFT code, r²SCAN single point with Bader charges (10 atoms, 448 k-points): 19 s on 16 vCPUs (AMD EPYC)."]}}